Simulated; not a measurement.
{"formula": "Y5Mg4Pt2", "space_group": "Pbam", "property": "electric field gradients and quadrupole couplings", "method": {"name": "r²SCAN", "program": "dft", "known_error": "These runs use's own PAW data, which differ from the ground state's."}, "notes": ["The gradients are for atoms at rest. Vzz is the tensor's principal value of largest size. A coupling is the size of eQVzz/h, for the isotope's tabulated quadrupole moment Q (Stone, IAEA, INDC(NDS)-0833, 2021). A site's number counts its element's sites in the structure's order.", "Spin–orbit coupling is left out, which can move the gradients at and beside Pt. In our tests it moved some heavy elements' by next to nothing, and Bi's in Bi₂Se₃ by over half.", "We haven't compared a gradient at Pt with measurement, so the known error doesn't cover it."], "structure": {"cell": {"a": 8.164, "b": 18.449, "c": 3.671}, "sites": [["Y", "2a", 0, 0, 0], ["Y", "4g", 0.1172, 0.4119, 0], ["Y", "4g", 0.2504, 0.2209, 0], ["Mg", "4h", 0.0652, 0.8495, 0.5], ["Mg", "4h", 0.2065, 0.5677, 0.5], ["Pt", "4h", 0.0284, 0.3018, 0.5]], "relaxed_in": "r²SCAN", "starting_structure": "a guess, made by putting other elements into another crystal's structure, and relaxing or resizing it with learned potentials"}, "values": {"sites": {"Y1": {"Vzz_1e21_V_per_m2": 3.98, "asymmetry": 0.17}, "Y2": {"Vzz_1e21_V_per_m2": 4.26, "asymmetry": 0.48}, "Y3": {"Vzz_1e21_V_per_m2": 6.65, "asymmetry": 0.2}, "Mg1": {"Vzz_1e21_V_per_m2": -0.97, "asymmetry": 0.57, "isotope": "25Mg", "quadrupole_coupling_size_MHz": 4.67, "highest_NQR_line_MHz": 1.33}, "Mg2": {"Vzz_1e21_V_per_m2": -0.67, "asymmetry": 0.4, "isotope": "25Mg", "quadrupole_coupling_size_MHz": 3.23, "highest_NQR_line_MHz": 0.942}, "Pt": {"Vzz_1e21_V_per_m2": 27.4, "asymmetry": 0.61, "Vzz_axis": "along c"}}}, "ground_state": {"method": "r²SCAN", "program": "dft", "energy_above_hull_meV_per_atom": 0, "magnetic_order": "none"}, "notes_on_the_results": {"notes": ["By Löwdin's projections in the DFT code, Pt's d orbitals hold 9.08 electrons, and dxy + dx²−y² − (dxz + dyz)/2 − dz² is 0.00, with z along the axis of Vzz. These counts move charge from anions to cations, so they compare only between sites with like neighbours, and to about 0.03 electron. A positive imbalance makes Vzz more positive, but uneven p orbitals, which aren't counted, often outweigh it.", "The gradient at Pt is what is left of large parts that cancel.", "At Y1, Y2, Y3, Mg1 and Mg2, a coarser mesh of k-points may change the gradient by up to a quarter, or by 0.04 × 10²¹ V/m² where it is small."]}, "run_times": {"this_property": ["r²SCAN single point with electric field gradients (22 atoms, 360 k-points): 4.3 min on 4 vCPUs (Intel Xeon).", "r²SCAN single point with electric field gradients on a coarser k-mesh as a check (22 atoms, 180 k-points): 3.8 min on 4 vCPUs (Intel Xeon).", "r²SCAN single point (22 atoms, 180 k-points): 43 s on 16 vCPUs (AMD EPYC).", "Together these used 44 vCPU-minutes."]}}